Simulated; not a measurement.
{"formula": "Rb2Pt(CN)4", "space_group": "Imma", "property": "band gap under pressure", "method": {"name": "r²SCAN, from cells of slightly less and more volume with the shape and atoms relaxed, at 0 K", "program": "dft", "known_error": "In our tests of r²SCAN on nine mostly stiff crystals without moments, the gap's dE/d ln V was on average 1.0 eV from the measured one and its dE/dP 7 meV per GPa, though a soft crystal's error per GPa can be many times that."}, "notes": ["The slopes leave out spin–orbit coupling, which can change them.", "The remaining notes are on the crystal's structure and ground state.", "The gap in r²SCAN is typically 20 to 30% too narrow, by our tests.", "With spin–orbit coupling a gap in r²SCAN is usually too narrow, so it needn't be nearer the real one than the gap without."], "values": {"gap_slope_with_pressure_meV_per_GPa": -369, "gap_slope_with_log_volume_eV": 5.85, "least_direct_gap_slope_with_log_volume_eV": 5.86, "hydrostatic_bulk_modulus_GPa": 15.8}, "structure": {"cell": {"a": 7.435, "b": 11.167, "c": 11.184}, "sites": [["Rb", "4a", 0, 0, 0], ["Rb", "4e", 0, 0.25, 0.7221], ["Pt", "4c", 0.25, 0.25, 0.25], ["C", "8g", 0.25, 0.0727, 0.25], ["C", "8i", 0.2373, 0.25, 0.0733], ["N", "8g", 0.25, 0.5315, 0.25], ["N", "8i", 0.2206, 0.25, 0.9699]], "relaxed_in": "r²SCAN", "starting_structure": "a measured one from the Crystallography Open Database"}, "ground_state": {"method": "r²SCAN", "program": "dft", "energy_above_hull_meV_per_atom": 0, "band_gap_eV": 2.63, "band_gap_with_spin_orbit_eV": 2.44, "magnetic_order": "none"}, "notes_on_the_results": {"notes": ["With 2% less and more volume (steps of 0.02 in ln V), and the shape and atoms relaxed, the pressure changes by +0.34 and −0.30 GPa, which is a bulk modulus of 15.8 GPa. Each 1% of volume changes a by 0.77%, b by 0.09% and c by 0.14%.", "The r²SCAN gap changes by −119 meV when squeezed and by +115 meV when stretched, so dE/d ln V is 5.85 eV and dE/dP is −369.3 meV per GPa.", "The gap stays direct, so the least direct gap has nearly the same slope."]}, "run_times": {"this_property": ["r²SCAN relaxation in a fixed cell, 6 runs (22 atoms, 96 k-points): from 13 s (3 steps) to 23 s (5 steps) on 16 vCPUs (AMD EPYC), summing to 1.7 min.", "r²SCAN single point with band energies, 3 runs (22 atoms, bands at 40 k-points): from 7 s (24 k-points) to 13 s (3×3×3 k-mesh) on 16 vCPUs (AMD EPYC), summing to 29 s.", "Together these used 35 vCPU-minutes."]}}